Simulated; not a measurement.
{"formula": "C14H10CdN12S2", "space_group": "P2_1/c", "property": "Bader charges", "method": {"name": "r²SCAN+rVV10, with Bader's analysis of the density", "program": "our DFT code", "known_error": "In our tests on over 100 crystals, our DFT code's and VASP's mean charges of an element differed by 0.01 e in the median, and by about 0.3 e at most, in perchlorates, where our DFT code's match a calculation with all the electrons."}, "notes": ["Sites are numbered by element in the order of the structure's list, and are given only where an element's atoms differ by 0.05 e or more.", "A Bader charge is not an oxidation state: in a salt it's usually smaller, and in an alloy it also counts how the atoms share the space.", "Our own script averages the atoms' charges, and gives any maximum of the density on a bond between two like atoms of a non-metal or metalloid to those atoms.", "The remaining notes are on the crystal's structure and ground state.", "The gap in r²SCAN+rVV10 is typically 20 to 30% too narrow, by our tests."], "values": {"mean_charges_e": {"Cd": 1.28, "C": 0.58, "N": -0.94, "H": 0.14, "S": 0.16}, "charges_of_unlike_sites_e": {"C1": 0.54, "C2": 0.46, "C3": 0.36, "C4": 0.55, "C5": 0.53, "C6": 1.0, "C7": 0.65, "N1": -1.4, "N2": -0.68, "N3": -0.07, "N4": -0.91, "N5": -1.27, "N6": -1.28, "H1": 0.15, "H2": 0.13, "H3": 0.22, "H4": 0.1, "H5": 0.11}, "mean_basin_volumes_Å3": {"Cd": 15.7, "C": 9.6, "N": 14.6, "H": 5.7, "S": 29.1}}, "structure": {"cell": {"a": 12.452, "b": 10.724, "c": 6.929, "beta": 106.54}, "sites": [["Cd", "2a", 0, 0, 0], ["C", "4e", 0.0917, 0.2239, 0.3755], ["C", "4e", 0.1559, 0.7392, 0.0204], ["C", "4e", 0.2652, 0.7018, 0.0614], ["C", "4e", 0.3414, 0.1381, 0.8001], ["C", "4e", 0.3913, 0.2522, 0.8665], ["C", "4e", 0.4406, 0.6733, 0.6314], ["C", "4e", 0.49, 0.561, 0.7117], ["N", "4e", 0.0764, 0.1681, 0.8776], ["N", "4e", 0.1542, 0.6339, 0.5218], ["N", "4e", 0.2555, 0.5898, 0.5621], ["N", "4e", 0.3236, 0.6895, 0.5865], ["N", "4e", 0.401, 0.0438, 0.7571], ["N", "4e", 0.5016, 0.2304, 0.4035], ["H", "4e", 0.0805, 0.6844, 0.9915], ["H", "4e", 0.2529, 0.1227, 0.7791], ["H", "4e", 0.3065, 0.6121, 0.0837], ["H", "4e", 0.3415, 0.1693, 0.3903], ["H", "4e", 0.4414, 0.0135, 0.2506], ["S", "4e", 0.1147, 0.0741, 0.3775]], "relaxed_in": "r²SCAN+rVV10", "starting_structure": "a measured one from the Crystallography Open Database"}, "ground_state": {"method": "r²SCAN+rVV10", "program": "our DFT code", "energy_above_hull_meV_per_atom": 304, "magnetic_order": "none"}, "notes_on_the_results": {"notes": ["The remaining notes are on the crystal's structure and ground state.", "Its volume ends 6% smaller than in the measured structure from which it began. The calculation leaves out thermal and zero-point expansion."]}, "run_times": {"this_property": ["Our DFT code, r²SCAN+rVV10 single point with Bader charges (78 atoms, 54 k-points): 55 s on 16 vCPUs (AMD EPYC)."]}}